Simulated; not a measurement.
{"formula": "KTaO3", "space_group": "Pm-3m", "property": "the optical frequencies, with the atoms that move in each", "method": {"name": "lattice dynamics at Γ, starting from the crystal as relaxed in vdW-DF2", "program": "VASP 6.6.1", "run_in": "vdW-DF2", "as_run": ["VASP calculated the vibrations at Γ from displacements in vdW-DF2, for the relaxed crystal."], "in_general": "The harmonic frequencies at the zone centre of the primitive cell are calculated in the ground state's own method and magnetic order, for a metal or an insulator. They leave out the longitudinal shift, anharmonicity and the rest of the zone, so they can't show that a crystal is stable. Against 15 or more crystals' measurements, r²SCAN's and HSE06's highest frequency was typically 2 or 3% off, more if soft. Our DFT code gives the force constants, or VASP the forces on displaced atoms, from which our own scripts take them. The scripts impose the crystal's symmetry and the acoustic sum rule, and find the modes.", "caveats": ["An imaginary frequency means that in vdW-DF2 the crystal would distort along that vibration."]}, "notes": ["VASP calculated the vibrations at Γ from displacements in vdW-DF2, for the relaxed crystal."], "caution": "Some of these results are doubtful; see the notes after them.", "values": {"lowest_optical_vibration_at_Γ_in_cm⁻¹": -62, "highest_vibration_at_Γ_without_the_longitudinal_shift_in_cm⁻¹": 502}, "structure": {"cell": {"a": 4.074}, "sites": [["K", "1a", 0, 0, 0], ["Ta", "1b", 0.5, 0.5, 0.5], ["O", "3c", 0, 0.5, 0.5]], "relaxed_in": "vdW-DF2", "starting_structure": "a measured one from the Crystallography Open Database"}, "notes_on_the_results": {"notes": ["Optical vibrations at Γ in cm⁻¹, each with the element that has the largest share of its kinetic energy: 62i (×3, 73% O), 179 (×3, 84% K), 263 (×3, 100% O), 502 (×3, 100% O). In a polar crystal these are the transverse frequencies.", "An imaginary frequency means that in vdW-DF2 the crystal would distort along that vibration. Moving the atoms along the vibration at 62i cm⁻¹ would lower the space group to P4mm, R3m or Amm2, or further, depending on how its components are combined.", "With an imaginary vibration, no element's frequency in step with its copies is given, nor the root mean square of all."]}, "run_times": {"this_calculation": ["VASP, vdW-DF2 forces in one displaced cell for Γ phonons, 4 runs (5 atoms, 256 k-points): 55 s to 1.9 min each on 16 vCPUs, summing to 5.0 min."]}}